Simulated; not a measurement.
{"formula": "K2MgPb", "space_group": "Cmcm", "property": "spin–orbit splittings at the band edges", "method": {"name": "r²SCAN with spin–orbit coupling", "program": "dft", "known_error": "In our tests on 11 semiconductors with no atom heavier than tellurium, r²SCAN's split-off energies were typically 5% under the measured ones (in Carrier and Wei, arXiv:cond-mat/0403409), while its gaps are usually too narrow, and its spin splittings have had only one test against measurement (Sakano et al., arXiv:1205.3005)."}, "notes": ["The bands, and so the gap, were made self-consistent with spin–orbit coupling, with no atom moved.", "The crystal has an inversion, which with time reversal keeps every level twofold, so no band's spins are split.", "Coordinates of k are in the reciprocal axes of the conventional cell.", "The remaining notes are on the crystal's structure and ground state.", "The ground state's two gaps alone don't show whether spin–orbit coupling has inverted the bands.", "Without spin–orbit coupling, the gap in r²SCAN of a compound of Pb, Bi or Po can be far wider than the real one, as it is in PbTe and Bi₂Te₃."], "caution": "Some of these results are doubtful; see the notes after them.", "values": {"r²SCAN_gap_without_the_coupling_eV": 0.09, "r²SCAN_gap_with_the_coupling_eV": 0.11, "valence_top_at": "near k = (0, 0.32, 0.28)", "conduction_bottom_at": "Γ", "valence_spin_splitting_meV": 0, "valence_spin_splitting_coefficient_α_eV_Å": 0, "conduction_spin_splitting_meV": 0, "conduction_spin_splitting_coefficient_α_eV_Å": 0}, "structure": {"cell": {"a": 11.112, "b": 8.805, "c": 6.538}, "sites": [["K", "8g", 0.1717, 0.3621, 0.25], ["Mg", "4a", 0, 0, 0], ["Pb", "4c", 0, 0.7371, 0.25]], "relaxed_in": "r²SCAN", "starting_structure": "a calculated one, made by putting other elements into a structure from the Materials Project or the Crystallography Open Database and relaxing it with the learned potential PET-OMat"}, "ground_state": {"method": "r²SCAN", "program": "dft", "energy_above_hull_meV_per_atom": 0, "magnetic_order": "none"}, "notes_on_the_results": {"notes": ["In so narrow a gap the coupling may have inverted the bands, which this calculation doesn't check.", "Without the coupling, neither edge is a threefold level that lies clear of the other bands, so no split-off energy is given."]}, "run_times": {"this_property": ["r²SCAN+SOC single point with band energies (8 atoms, 105 k-points, with a search for the band edges over many further k-points): 13 s on 16 vCPUs (AMD EPYC)."]}}